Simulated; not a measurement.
{"property": "core-level binding energies and their shifts (XPS)", "surface": "hydroxylated monoclinic HfO₂(-111), with 2.3 terminal OH and 2.3 bridging OH per nm²", "species": "SiMe2Cl2 (dichlorodimethylsilane), adsorbed whole. 1 of its Cl is bonded to 1 Hf of the surface; its Si is bonded to 1 O of the surface. It accepts 1 hydrogen bond.", "structure_from": "r²SCAN+rVV10 in our DFT code relaxed it, after a search with a learned potential. It's the lowest structure found in which the adsorbate stays whole, but the search also met a lower product of a reaction. In that functional it lies at -1.20 eV from the clean slab and the free adsorbate.", "series": ["Core levels after adsorption of the methylchlorosilanes on hydroxylated monoclinic HfO₂(-111), with 2.3 terminal OH and 2.3 bridging OH per nm², changing the number of Cl", "Core levels after adsorption of SiMe2Cl2 on hydroxylated crystalline oxides, changing the oxide", "Core levels after adsorption of SiMe2Cl2 on the metals, nitrides and oxides that meet in selective deposition, changing the surface", "Core levels after adsorption of SiMe2Cl2 on monoclinic HfO₂(-111), changing how the surface is ended"], "slab": "The slab was cut from the bulk crystal, with 3 trilayers, of which the lowest is held. Water was split on it, at places that were sought with the learned potential PET-MAD and ranked in r²SCAN+rVV10. Its back has the same ending, which is held too. Here its cell has 18 H, 78 O, 36 Hf, Si, 2 C and 2 Cl in all, on 1.31 nm², which makes 0.76 of the added species per nm². A terminal OH can lean over to bridge two Hf at almost no change of energy, so an adsorbate can move it. On the like face of ZrO₂ every OH is bridging.", "definition": "A binding energy is the energy that takes one electron out of that atom's core shell, with the other electrons relaxed and the nuclei held, as in the main line of an X-ray photoelectron spectrum (XPS). It counts from the clean face's vacuum level, with the substrate's own lines held where they are on the clean face, as spectra are aligned in practice. A measured spectrum counts from the sample's Fermi level, and so lies several eV lower, so it's the distances between the lines here, the substrate's included, that compare with one. A shift is this line less the other, so that a positive one is a higher binding energy. Its initial-state part is the change in the depth of the shell's Kohn–Sham level without a hole, and its final-state part is the rest, which is negative where the hole is better screened. Satellites, multiplets and vibrations are left out.", "method": "Plane-wave PAW DFT in VASP 6.6.1, in r²SCAN, HSE06 and PBEsol, all on that one structure, with a cutoff of 450 eV, real-space projectors, Gaussian smearing of 0.05 eV, the Γ point, and the Coulomb kernel cut off across the vacuum. The PAW files are H, O, Hf_sv_GW, Si_GW, C and Cl_GW. Each energy is the difference of two self-consistent total energies, with and without the hole (ΔSCF). The hole is spherical and has no spin, and the rest of the core is frozen. The runs have no spin. The electron leaves the slab. Our own classical correction turns the thin slab, with a hole in every cell, into a thick solid with one hole. It treats the hole as a charge in a layered dielectric (after Komsa and Pasquarello, Phys. Rev. Lett. 110, 095505, 2013), whose permittivity is the slab's own answer to a field in r²SCAN. With a hole the bands' fillings are held, with few or no empty bands, so VASP's warnings of too few bands and of their order are expected. The energy is minimised until a step gains under 3 meV, or for at most 16 steps (twice, if those still gain over 30), in PBEsol from the ground state's orbitals, and then in each other functional from the last one's. That aims at the state which grows out of the ground state, though where the hole pulls an empty level down, electrons can drift into it. Charges are Bader's, from critic2, and count the hole's own. They're only a rough guide to a shift, since a hole makes its atom's basin swell, and the border between two atoms of one element moves easily. So a species' gain of Bader electrons overstates what the hole draws from the slab, most of all where its atom is bonded to the surface. A bond here is a distance within about 0.4 Å of the sum of two covalent radii.", "scale": "The calculation gives only differences, so each functional is made to match one measured line of each element, which no shift depends on: Si 2p3/2 at 107.1 eV in SiH4 gas (our estimate from the 107.3 eV that Ozaki et al., 2016 give for Si 2p, which we take for the doublet's centre); Cl 2p3/2 at 207.39 eV in HCl gas (as given by Beach, 1985); C 1s at 290.84 eV in CH4 gas (as given by Wang and Chong, 2025); Hf 4f7/2 at 14.2 eV from the Fermi level in hafnium (as given by the X-Ray Data Booklet), with HSE06 made to match r²SCAN on HfCl4 gas instead; O 1s at 539.9 eV in H2O gas (as given by Ozaki et al., 2016). ", "known_errors": "Our lab check was on OH, water and small molecules on oxides, half of them on TiO₂. r²SCAN missed 14 measured shifts between two lines of one element in one sample by 0.30 eV on average, or 11% of their mean size (HSE06 by 0.31 eV and PBEsol by 0.29 eV), and by 1.1 at most, and had the right sign in 14 of the 14 of 0.2 eV or more. It missed 4 distances between lines of unlike elements by 0.34 eV on average, or 0.16% (HSE06 by 0.26 eV and PBEsol by 0.53 eV), and by 0.5 at most. That met our own marks. It had no case like this one, with such a species on this sort of substrate, so these values' errors may be larger. A transition metal's own line in a compound is less sure: r²SCAN missed 6 measured shifts of Ti, Cr, Fe and Co between gases by 0.45 eV on average, or 18% (HSE06 by 0.30 eV). The scale of Hf is set in a metallic crystal, and carries over to other materials less well. On such scales r²SCAN's binding energies of gases were off from measurements by -0.1 to +0.1 eV for Sn, -1.2 to -0.3 eV for Ti, -1.1 to -0.3 eV for Cr, +0.3 to +0.4 eV for Fe and +0.2 to +0.9 eV for Co (at most 0.3%), and no other element was tested. A distance between such a line and another element's has that error too, and shifts between like compounds should be surer. On the molecules by which we chose the PAW files, r²SCAN's shifts differed on average from those of all-electron PySCF, whose whole core relaxes, by 0.18 eV for Si (7%; 6 molecules; 0.11 eV in the final-state part alone), 0.09 eV for Cl (3%; 7 molecules; 0.03 eV in the final-state part alone), 0.05 eV for C (1%; 10 molecules; 0.03 eV in the final-state part alone), 0.04 eV for Hf (2%; 3 molecules; 0.25 eV in the final-state part alone) and 0.03 eV for O (2%; 8 molecules; 0.05 eV in the final-state part alone). In tests on a few insulators and semiconductors, a line moved by 0.03 eV on average and 0.16 at most with the holes twice as far apart, at the same coverage (21 holes, in PBEsol); by 0.03 eV on average and 0.10 at most with a thicker slab (9 holes, in PBEsol); by 0.01 eV on average and 0.08 at most with a finer k-mesh (15 holes, in PBEsol); by 0.03 eV on average and 0.13 at most with a cutoff of 600 eV and exact projectors (9 holes, in r²SCAN). Between our thin slabs of one compound, the distance of the substrate's own lines from each other varies by up to about 0.4 eV (0.7 in SrTiO₃). No shift of a surface species from a free molecule was checked against measurements, and such a one also has the error of the face's vacuum level. The lines are for this coverage, and include the field of the species in the other cells. In three PBEsol tests outside metals, a quarter of the coverage moved a line by 0.14 to 0.37 eV, or 14 to 27% of the species' change to the vacuum level. A line also depends on its structure: bonds 0.02 Å shorter moved one molecule's Hf 4f by 0.22 eV.", "doubts_on_the_structure": ["It counts as whole, but has 1 Si–Cl bond stretched by over 18%, and so has gone part of the way to a reaction."], "substrate": {"about": "Its own lines are of a hole on one atom near the clean slab's middle, which is only 5 Å under its outermost atoms, moved by their initial-state shifts to the mean of that element's atoms there.", "binding_energy_eV": {"Hf 4f7/2": {"r²SCAN": 21.33, "HSE06": 21.31, "PBEsol": 20.97}, "O 1s": {"r²SCAN": 535.2, "HSE06": 535.2, "PBEsol": 535.35}}, "standard_deviation_of_those_atoms'_levels_in_r²SCAN_eV": {"Hf": 0.05, "O": 0.21}, "electronic_permittivity_in_the_slab's_middle_in_r²SCAN": 4.5, "change_of_the_vacuum_level_from_the_clean_face's_in_r²SCAN_eV": 0.06}, "lines": [{"line": "Si 2p3/2", "atom": "Si1", "which_is": "Si in SiMe2Cl2, bonded to 2 C and Cl, and to O of the surface", "atoms_like_it_with_itself": 1, "bond_lengths_ang": {"C": [1.85, 1.87], "Cl": [2.21], "surface O": [1.71]}, "height_over_the_clean_face's_outermost_heavy_atom_ang": 1.6, "binding_energy_eV": {"r²SCAN": 107.19, "HSE06": 107.29, "PBEsol": 107.04}, "shifts": [{"from": "free SiMe2Cl2's Si bonded to 2 C and 2 Cl", "eV": {"r²SCAN": -0.88, "HSE06": -0.83, "PBEsol": -0.94}, "initial-state_part_in_r²SCAN_eV": 0.22, "final-state_part_in_r²SCAN_eV": -1.1}], "in_r²SCAN": {"bader_charge_without_and_with_the_hole_e": [2.84, 2.06], "species'_gain_of_bader_electrons_with_the_hole": 0.26, "correction_for_the_hole's_images_already_included_eV": 2.82}}, {"line": "Cl 2p3/2", "atom": "Cl2", "which_is": "Cl in SiMe2Cl2, bonded to Hf of the surface", "atoms_like_it_with_itself": 1, "bond_lengths_ang": {"surface Hf": [2.61]}, "height_over_the_clean_face's_outermost_heavy_atom_ang": 0.8, "binding_energy_eV": {"r²SCAN": 203.17, "HSE06": 203.16, "PBEsol": 203.21}, "shifts": [{"from": "free SiMe2Cl2's Cl bonded to Si", "eV": {"r²SCAN": -2.65, "HSE06": -2.65, "PBEsol": -2.6}, "initial-state_part_in_r²SCAN_eV": -1.07, "final-state_part_in_r²SCAN_eV": -1.58}], "in_r²SCAN": {"bader_charge_without_and_with_the_hole_e": [-0.72, 0.01], "species'_gain_of_bader_electrons_with_the_hole": 0.17, "correction_for_the_hole's_images_already_included_eV": 2.67}}, {"line": "C 1s", "atom": "C3", "which_is": "C in SiMe2Cl2, bonded to 3 H and Si", "atoms_like_it_with_itself": 1, "bond_lengths_ang": {"H": [1.09, 1.09, 1.09], "Si": [1.85]}, "height_over_the_clean_face's_outermost_heavy_atom_ang": 3.0, "binding_energy_eV": {"r²SCAN": 289.29, "HSE06": 289.34, "PBEsol": 289.32}, "shifts": [{"from": "free SiMe2Cl2's C bonded to 3 H and Si", "eV": {"r²SCAN": -1.24, "HSE06": -1.21, "PBEsol": -1.25}, "initial-state_part_in_r²SCAN_eV": -0.28, "final-state_part_in_r²SCAN_eV": -0.96}], "in_r²SCAN": {"bader_charge_without_and_with_the_hole_e": [-0.76, -1.42], "species'_gain_of_bader_electrons_with_the_hole": 0.12, "correction_for_the_hole's_images_already_included_eV": 3.0}}, {"line": "C 1s", "atom": "C4", "which_is": "C in SiMe2Cl2, bonded to 3 H and Si", "atoms_like_it_with_itself": 1, "bond_lengths_ang": {"H": [1.09, 1.09, 1.1], "Si": [1.87]}, "height_over_the_clean_face's_outermost_heavy_atom_ang": 1.6, "binding_energy_eV": {"r²SCAN": 289.3, "HSE06": 289.36, "PBEsol": 289.3}, "shifts": [{"from": "free SiMe2Cl2's C bonded to 3 H and Si", "eV": {"r²SCAN": -1.22, "HSE06": -1.19, "PBEsol": -1.27}, "initial-state_part_in_r²SCAN_eV": 0.1, "final-state_part_in_r²SCAN_eV": -1.32}], "in_r²SCAN": {"bader_charge_without_and_with_the_hole_e": [-0.71, -1.42], "species'_gain_of_bader_electrons_with_the_hole": 0.13, "correction_for_the_hole's_images_already_included_eV": 2.79}}, {"line": "Cl 2p3/2", "atom": "Cl5", "which_is": "Cl in SiMe2Cl2, bonded to Si", "atoms_like_it_with_itself": 1, "bond_lengths_ang": {"Si": [2.21]}, "hydrogen_bonds": ["accepted from O, 2.33 Å from the H"], "height_over_the_clean_face's_outermost_heavy_atom_ang": 2.0, "binding_energy_eV": {"r²SCAN": 204.12, "HSE06": 204.12, "PBEsol": 204.12}, "shifts": [{"from": "free SiMe2Cl2's Cl bonded to Si", "eV": {"r²SCAN": -1.7, "HSE06": -1.69, "PBEsol": -1.69}, "initial-state_part_in_r²SCAN_eV": -0.5, "final-state_part_in_r²SCAN_eV": -1.2}], "in_r²SCAN": {"bader_charge_without_and_with_the_hole_e": [-0.78, 0.01], "species'_gain_of_bader_electrons_with_the_hole": 0.12, "correction_for_the_hole's_images_already_included_eV": 2.85}}, {"line": "Hf 4f7/2", "atom": "Hf6", "which_is": "surface Hf bonded to 6 O, and to Cl of the species", "atoms_like_it_with_itself": 1, "bond_lengths_ang": {"O": [2.08, 2.12, 2.14, 2.14, 2.17, 2.26], "species Cl": [2.61]}, "height_over_the_clean_face's_outermost_heavy_atom_ang": -1.8, "binding_energy_eV": {"r²SCAN": 21.41, "HSE06": 21.4, "PBEsol": 21.04}, "shifts": [{"from": "the substrate's own line", "eV": {"r²SCAN": 0.09, "HSE06": 0.09, "PBEsol": 0.07}, "initial-state_part_in_r²SCAN_eV": 0.07, "final-state_part_in_r²SCAN_eV": 0.02}], "in_r²SCAN": {"bader_charge_without_and_with_the_hole_e": [2.65, 2.77], "correction_for_the_hole's_images_already_included_eV": 2.38}}, {"line": "O 1s", "atom": "O7", "which_is": "surface O bonded to H and Hf, and to Si of the species", "atoms_like_it_with_itself": 1, "bond_lengths_ang": {"H": [0.98], "Hf": [2.26], "species Si": [1.71]}, "height_over_the_clean_face's_outermost_heavy_atom_ang": 0.2, "binding_energy_eV": {"r²SCAN": 538.01, "HSE06": 538.01, "PBEsol": 537.93}, "shifts": [{"from": "the substrate's own line", "eV": {"r²SCAN": 2.81, "HSE06": 2.82, "PBEsol": 2.58}, "initial-state_part_in_r²SCAN_eV": 1.59, "final-state_part_in_r²SCAN_eV": 1.22}], "in_r²SCAN": {"bader_charge_without_and_with_the_hole_e": [-1.48, -0.94], "correction_for_the_hole's_images_already_included_eV": 2.64}}], "agreement_of_the_functionals": {"shifts_whose_sign_they_agree_on": 6, "shifts_whose_sign_they_disagree_on": 0, "other_shifts_within_0.1_eV_of_zero_in_one_or_more": 1, "their_mean_span": "0.08 eV, or 5% of the shifts' mean size"}, "clean_face's_top_atoms'_binding_energies_in_r²SCAN_eV": ["O bonded to H and Hf, 0.0 Å deep: 535.96", "Hf bonded to 7 O, 1.9 Å deep: 21.28", "Hf bonded to 7 O, 2.2 Å deep: 21.59", "O bonded to H and 2 Hf, 0.6 Å deep: 536.22", "O bonded to 3 Hf, 1.3 Å deep: 534.75", "O bonded to 3 Hf, 1.2 Å deep: 535.15", "Hf bonded to 6 O, 1.9 Å deep: 21.52", "O bonded to 4 Hf, 2.8 Å deep: 535.51", "O bonded to 3 Hf, 2.0 Å deep: 534.75", "O bonded to 3 Hf, 1.7 Å deep: 535.11", "O bonded to 3 Hf, 3.2 Å deep: 535.19"], "structure": {"about": "In Å, with z along the outward normal. The atoms with lines are numbered, and the rest of the species and the slab's nearest atoms follow.", "cell_ang": [[11.87, 0.0, 0.0], [-4.945, 11.033, 0.0], [0.0, 0.0, 25.0]], "atoms": ["Si1 0.00 0.00 0.00", "Cl2 -1.48 1.96 -0.81", "C3 0.41 1.10 1.44", "C4 -1.64 -0.91 -0.02", "Cl5 1.26 -1.76 0.43", "Hf6 -2.01 1.75 -3.36", "O7 0.94 0.37 -1.38", "H -1.54 -1.99 0.07", "H -2.17 -0.55 0.87", "H -2.29 -0.62 -0.84", "H -0.50 1.41 1.94", "H 0.90 2.00 1.08", "H 1.07 0.59 2.15", "H 1.86 0.06 -1.25", "O -1.96 1.47 -5.42", "O 0.02 2.32 -3.50", "O -2.43 3.82 -3.01", "O -3.26 0.12 -2.77", "O -0.86 -0.08 -3.41", "H 0.00 -2.46 -1.40", "O -4.08 2.17 -4.20", "Hf 1.08 0.49 -3.63", "O 3.08 0.10 -2.85", "O -0.43 -2.55 -2.26", "Hf -2.14 -1.70 -3.25", "H -3.95 3.41 -1.07", "Hf -5.02 0.19 -3.81", "Hf -3.71 2.30 -6.29", "Hf -4.50 4.13 -3.53", "O 1.54 -1.48 -4.24"]}, "run_times": ["the ground state of a slab in VASP, in PBEsol and then r²SCAN and then HSE06, with its answer to a field (137 atoms): 3,363 s on 16 vCPUs (Intel Xeon).", "a core hole of a slab in VASP, in PBEsol and then r²SCAN and then HSE06, 7 runs (137 atoms): 1,822 to 3,391 s each on 16 vCPUs (AMD EPYC, Intel Xeon)."]}